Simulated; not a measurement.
{"formula": "CsAuSe3", "space_group": "C2/c", "property": "Bader charges", "method": {"name": "r²SCAN+rVV10, with Bader's analysis of the density", "program": "our DFT code", "known_error": "In our tests on over 100 crystals, our DFT code's and VASP's mean charges of an element differed by 0.01 e in the median, and by about 0.3 e at most, in perchlorates, where our DFT code's match a calculation with all the electrons."}, "notes": ["Sites are numbered by element in the order of the structure's list, and are given only where an element's atoms differ by 0.05 e or more.", "A Bader charge is not an oxidation state: in a salt it's usually smaller, and in an alloy it also counts how the atoms share the space.", "Our own script averages the atoms' charges, and gives any maximum of the density on a bond between two like atoms of a non-metal or metalloid to those atoms.", "The values leave out spin–orbit coupling.", "The remaining notes are on the crystal's structure and ground state.", "The gap in r²SCAN+rVV10 is typically 20 to 30% too narrow, by our tests."], "values": {"mean_charges_e": {"Cs": 0.82, "Au": -0.08, "Se": -0.25}, "charges_of_unlike_sites_e": {"Se1": -0.17, "Se2": -0.28}, "mean_basin_volumes_Å3": {"Cs": 37.0, "Au": 29.0, "Se": 29.7}}, "structure": {"cell": {"a": 6.519, "b": 13.524, "c": 7.576, "beta": 111.72}, "sites": [["Cs", "4e", 0, 0.1518, 0.25], ["Au", "4e", 0, 0.4259, 0.25], ["Se", "4e", 0, 0.8035, 0.25], ["Se", "8f", 0.2181, 0.4133, 0.0526]], "relaxed_in": "r²SCAN+rVV10", "starting_structure": "a measured one from the Crystallography Open Database"}, "ground_state": {"method": "r²SCAN+rVV10", "program": "our DFT code", "energy_above_hull_meV_per_atom": 7, "magnetic_order": "none"}, "run_times": {"this_property": ["Our DFT code, r²SCAN+rVV10 single point with Bader charges (10 atoms, 120 k-points): 41 s on 4 vCPUs (AMD EPYC)."]}}